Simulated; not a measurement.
{"formula": "Ca2Au3Si", "space_group": "Pmm2", "property": "Mössbauer parameters", "of": {"nucleus": "197Au"}, "method": {"name": "r²SCAN", "program": "dft", "known_error": "Those of linear gold(I) were 11 to 38% too small, and those of square-planar gold(III) up to 1.9 mm/s off, most of all where the measured one is near zero."}, "notes": ["Spin–orbit coupling is left out, which can move the gradients at and beside Au. In our tests it moved some heavy elements' by next to nothing, and Bi's in Bi₂Se₃ by over half.", "Where the asymmetry is near 1, the signs and Vzz's axis say little.", "The line was fitted to shifts from −1.47 to +2.45 mm/s, so one outside that range may be further off.", "The remaining notes are on the crystal's structure and ground state.", "The crystal lies 33 meV per atom above another structure of this formula, one built by analogy with a form of Ca₂Au₃Zn, in space group Cm."], "structure": {"cell": {"a": 3.692, "b": 4.506, "c": 7.844}, "sites": [["Ca", "1a", 0, 0, 0], ["Ca", "1b", 0, 0.5, 0.4811], ["Au", "1c", 0.5, 0, 0.3309], ["Au", "1c", 0.5, 0, 0.6859], ["Au", "1d", 0.5, 0.5, 0.1255], ["Si", "1d", 0.5, 0.5, 0.8105]], "relaxed_in": "r²SCAN", "starting_structure": "a calculated one from the Alexandria database"}, "values": {"sites": {"Au1": {"isomer_shift_mm_per_s": null, "quadrupole_splitting_mm_per_s": 3.49, "Vzz_1e21_V_per_m2": 32.8, "asymmetry": 0.1, "Vzz_axis": "along a"}, "Au2": {"isomer_shift_mm_per_s": null, "quadrupole_splitting_mm_per_s": 5.22, "Vzz_1e21_V_per_m2": 43.1, "asymmetry": 0.95, "Vzz_axis": "along a"}, "Au3": {"isomer_shift_mm_per_s": null, "quadrupole_splitting_mm_per_s": 4.14, "Vzz_1e21_V_per_m2": 34.1, "asymmetry": 0.97, "Vzz_axis": "along a"}}}, "ground_state": {"method": "r²SCAN", "program": "dft", "energy_above_hull_meV_per_atom": 33, "magnetic_order": "none"}, "notes_on_the_results": {"notes": ["The parameters are for atoms at rest. Velocities are for the γ ray of 77.3 keV. The splitting has the sign of eQVzz, for the ground level's tabulated quadrupole moment Q of +547 mb (Stone, IAEA, INDC(NDS)-0833, 2021). A site's number counts its element's sites in the structure's order.", "At Au1 the isomer shift comes out as +4.92 mm/s.", "At Au2 the isomer shift comes out as +4.68 mm/s.", "At Au3 the isomer shift comes out as +5.33 mm/s.", "By Löwdin's projections in the DFT code, Au1's d orbitals hold 9.73 electrons, and dxy + dx²−y² − (dxz + dyz)/2 − dz² is −0.02, with z along the axis of Vzz; Au2's d orbitals hold 9.63 electrons, and dxy + dx²−y² − (dxz + dyz)/2 − dz² is −0.08, with z along the axis of Vzz; Au3's d orbitals hold 9.67 electrons, and dxy + dx²−y² − (dxz + dyz)/2 − dz² is −0.05, with z along the axis of Vzz. These counts move charge from anions to cations, so they compare only between sites with like neighbours, and to about 0.03 electron. A positive imbalance makes Vzz more positive, but uneven p orbitals, which aren't counted, often outweigh it.", "The isomer shift is against a source in Pt, from the density at the nucleus by a straight line that is fitted to the measured shifts of 12 sites. It misses those by nearly a fifth of their range, so the shift isn't given as a value."]}, "run_times": {"this_property": ["r²SCAN single point with electric field gradients (6 atoms, 2,912 k-points): 94 s on 4 vCPUs (Intel Xeon).", "r²SCAN single point with electric field gradients on a coarser k-mesh as a check (6 atoms, 1,404 k-points): 80 s on 4 vCPUs (Intel Xeon).", "r²SCAN single point (6 atoms, 700 k-points): 41 s on 4 vCPUs (AMD EPYC).", "Together these used 14 vCPU-minutes."]}}